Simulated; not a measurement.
{"title": "Diffusion of Pd through NiAl, by Al vacancies", "series": ["Guests in NiAl, on the Al site", "Pd in intermetallic compounds, on a host atom's site"], "method": "Plane-wave PAW DFT in our DFT code, in a neutral periodic cell of the ideal crystal, of fixed size, at 0 K, with no zero-point energy or spin–orbit coupling. The learned potential PET-OMat-S 1.0 proposed starting structures, and gives none of the values. r²SCAN relaxed them with quicker settings: a 2×2×2 k-mesh, a smearing of 0.2 eV, coarser grids, larger cores for a host's late metals, and plane waves that fade out around 390 eV. r²SCAN's energies are single points at those structures, on a 6×6×6 mesh (interpolated from a coarser one) with that cutoff at 510 eV and a search for lower electronic and magnetic states, and are extrapolated from a smearing of 0.1 eV to none. PBEsol, RPBE and optB86b-vdW gave single points on the coarse mesh, with spin only where r²SCAN has moments and with those structures stretched to each one's own lattice, and take r²SCAN's correction for the mesh.", "search": "The potential found 15 forms and tried 76 paths between them. r²SCAN then made 19 relaxations, screened the saddles that could matter by single points, and made 4 climbing-image elastic bands, from bent starts. No saddle's vibrations were calculated. The search allows one vacancy, within 5.2 Å of the guest, and at most one host atom on a wrong site, so it leaves out clusters of vacancies. This is diffusion through the perfect lattice, while in a real film grain boundaries are often much faster.", "definitions": "The migration barrier is the highest saddle of the lowest path found on which the guest can travel without end, over the defect's lowest form. The pair has to travel as a whole, so the vacancy must also get round the guest, or leave it and come back. A binding energy is positive where the two attract. The activation energies are the highest saddle over the lone guest on its site, with and without the cost of making the vacancy, and hold at low temperature while few guests are paired. But where a vacancy costs less than the binding energy, most guests on these sites are paired in equilibrium, so the one with equilibrium vacancies counts from the pair, and equals the migration barrier. Clusters aren't allowed for. A guest that prefers another sort of site has to pay that difference too. A removed host atom goes to a reservoir at either of two limits. Each is where the host meets that pure element (face-centred cubic Ni; face-centred cubic Al) or, if that comes first, where the other element's vacancies cost nothing. Each method has its own limits, which are named as in r²SCAN. These are outer bounds, which ignore antisites, the host's other compounds and any that the guest would form. A relaxation volume is by how much the defect would swell a free crystal, and directions are on the conventional cell's three axes.", "known_errors": "Against measurements, the main method's activation energies with equilibrium vacancies, taken at a pure element's chemical potential or midway between the two and not at these records' narrower limits, were 51% off on average (2.25 eV, and at worst 101% too high, for Mo in MoSi₂) for 10 cases in TiC, ZrC, NbC, NiAl, MoSi₂, TiSi₂, CoSi₂ and TiN, and 9 were too high. That misses our mark for the values. The other functionals erred alike. The cell's size and the search's limits explain a part. The rest, which wasn't tested, is probably that real samples are off stoichiometry, and diffuse by clusters of defects or along boundaries. So diffusion in a real film may be many decades faster. The barrier wasn't checked apart from the other terms. In tests, a final mesh 1.6 times as dense moved 9 barriers by 0.01 eV on average (0.4% of their size, and 0.03 eV at most), and 21 vacancies' formation energies by 0.03 eV on average (1.4% of their size, and 0.13 eV at most). Cells of twice the size moved 14 barriers by 0.09 eV on average (3.0% of their size, and 0.39 eV at most), and 12 vacancies' formation energies by 0.07 eV on average (2.3% of their size, and 0.29 eV at most). VASP in our DFT code's place moved 7 barriers by 0.01 eV on average (0.3% of their size, and 0.02 eV at most), and 4 vacancies' formation energies by 0.01 eV on average (0.3% of their size, and 0.02 eV at most). The search can miss a lower path or form. Of 53 routes that a test searched again, twice as hard and with other potentials, 4 ended with a saddle or a resting form over 0.1 eV lower, and 2 with one that much higher, by up to 23% of the barrier. Binding energies are less sure in proportion. The denser mesh moved 7 of them by 0.03 eV on average (9% of their size, and 0.06 eV at most), and the larger cells moved 10 by 0.04 eV (10%, and 0.14 eV at most).", "doubts": ["Some of these results are doubtful; see the notes after them."], "host": {"name": "NiAl", "structure": "CsCl type", "space_group": "Pm-3m (221)", "r²SCAN lattice constants, Å": [2.864, 2.864, 2.864], "r²SCAN bulk modulus, GPa": 176, "supercell": "108 sites, at least 12.15 Å from their images", "formation energy, eV per atom": {"r²SCAN": -0.67, "PBEsol": -0.67, "RPBE": -0.64, "optB86b-vdW": -0.66}, "r²SCAN mean Bader charges, e": {"Ni": -1.94, "Al": 1.94}, "r²SCAN chemical potentials, in eV from the pure elements'": {"Ni-rich": {"Ni": 0.0, "Al": -1.35}, "Al-rich (where Ni vacancies cost nothing)": {"Ni": -1.06, "Al": -0.29}}}, "values": {"migration barrier, eV": {"r²SCAN": 2.36, "PBEsol": 2.3, "RPBE": 2.0, "optB86b-vdW": 2.12}, "vacancy's formation energy, eV": {"against pure Al": {"r²SCAN": 2.3, "PBEsol": 2.22, "RPBE": 2.09, "optB86b-vdW": 2.13}, "Ni-rich": {"r²SCAN": 0.96, "PBEsol": 0.88, "RPBE": 0.81, "optB86b-vdW": 0.82}, "Al-rich (where Ni vacancies cost nothing)": {"r²SCAN": 2.01, "PBEsol": 2.0, "RPBE": 1.86, "optB86b-vdW": 1.88}}, "activation energy with equilibrium vacancies, eV": {"Ni-rich": {"r²SCAN": 3.04, "PBEsol": 2.9, "RPBE": 2.53, "optB86b-vdW": 2.66}, "Al-rich (where Ni vacancies cost nothing)": {"r²SCAN": 4.1, "PBEsol": 4.02, "RPBE": 3.57, "optB86b-vdW": 3.73}}, "the lone vacancy": "It rebuilds itself, which gains 0.47 eV in r²SCAN with the quicker settings. Empty or shared site: Ni. An atom of Ni stands on a site of Al.", "binding energy of the lowest pair, eV": {"r²SCAN": 0.27, "PBEsol": 0.27, "RPBE": 0.29, "optB86b-vdW": 0.27}, "activation energy at a fixed concentration of vacancies, eV": {"r²SCAN": 2.09, "PBEsol": 2.03, "RPBE": 1.72, "optB86b-vdW": 1.85}, "the path's highest hop that moves the guest": {"in which": "the guest moves 2.23 Å", "its top over the lowest pair, eV": {"r²SCAN": 1.06, "PBEsol": 1.12, "RPBE": 0.89, "optB86b-vdW": 1.01}}, "directions": "That barrier is for travel in all three dimensions.", "agreement": "r²SCAN, PBEsol, RPBE and optB86b-vdW put the migration barrier from 2.00 to 2.36 eV, a spread of 15% of r²SCAN's value."}, "rates": {"about": "Each is log₁₀ of a rate in s⁻¹, as ν exp(−E/kT) with that functional's energy. ν is 6.2 THz, the frequency in a sine-shaped well of the limiting hop's r²SCAN height, length and mass. That leaves out the entropy and the number of equivalent hops, which can add two or more decades, and an error of 0.1 eV is 0.75 decades at 400 °C.", "one pair's passages over the highest saddle": {"100 °C": {"r²SCAN": -19.1, "PBEsol": -18.3, "RPBE": -14.2, "optB86b-vdW": -15.8}, "400 °C": {"r²SCAN": -4.9, "PBEsol": -4.4, "RPBE": -2.2, "optB86b-vdW": -3.0}, "800 °C": {"r²SCAN": 1.7, "PBEsol": 2.0, "RPBE": 3.4, "optB86b-vdW": 2.9}}}, "the lowest form, in r²SCAN": {"form": "The guest is on a site of Al, 0.15 Å from its centre. Empty or shared site: Ni (2.3 Å from the guest). An atom of Ni (3.8 Å from the guest) stands on a site of Al.", "guest's nearest atoms' distances, Å": {"Ni": [2.58, 2.59, 2.59, 2.61, 2.61, 2.62, 2.67], "Al": [2.64, 2.64, 2.65, 2.89, 2.89, 2.89]}, "guest's Bader charge, e": -1.01, "guest's Bader volume, Å³": 18.5, "guest's moment, μB": 0.0, "relaxation volume, Å³": -5.3, "atoms around the guest (x y z from it, Å)": "Ni 1.43 -1.62 -1.41; Ni -1.63 1.43 -1.41; Ni 1.40 1.40 1.67; Ni -1.55 1.41 1.55; Ni 1.41 -1.55 1.56; Ni -1.57 -1.56 -1.39; Al 2.64 0.06 0.02; Al 0.06 2.64 0.02; Al -0.05 -0.04 -2.65; Ni -1.55 -1.54 1.54; Al -0.08 -2.88 0.08; Al -0.08 -0.08 2.89; Al -2.89 -0.07 0.08"}, "the highest saddle, in r²SCAN": {"on a hop in which": "an atom of Al moves 2.89 Å", "that atom's nearest atoms' distances, Å": {"Ni": [2.2, 2.29, 2.29], "Pd": [2.37]}, "guest's nearest atoms' distances, Å": {"Al": [2.37, 2.48, 2.5, 2.5, 2.54, 2.54], "Ni": [2.55, 2.82, 2.83, 2.83, 2.88, 3.02, 3.02]}, "guest's Bader charge, e": -1.97, "guest's Bader volume, Å³": 21.8, "guest's moment, μB": 0.0, "relaxation volume, Å³": 2.0, "atoms around the guest (x y z from it, Å)": "Al 1.67 -1.67 0.00; Al -1.41 1.41 -1.48; Al 1.47 1.42 1.44; Al -1.42 -1.47 1.44; Al 1.51 1.41 -1.48; Al -1.41 -1.51 -1.48; Ni -1.45 1.45 1.51; Ni 0.04 2.82 -0.03; Ni -2.82 -0.04 -0.03; Ni 0.06 -0.06 2.83; Ni 0.05 -0.05 -2.88; Ni 3.01 0.18 -0.01; Ni -0.18 -3.02 -0.01"}, "path": {"about": "Energies here are r²SCAN's with the quicker settings, over form A, which is the lowest with the final ones. These hops can be repeated without end, and each round advances the guest by 4.05 Å along [0 1 -1] on average.", "forms": {"A": {"energy, eV": 0.0, "form": "The guest is on a site of Al, 0.15 Å from its centre. Empty or shared site: Ni (2.3 Å from the guest). An atom of Ni (3.8 Å from the guest) stands on a site of Al."}, "B": {"energy, eV": 0.56, "form": "The guest is on a site of Ni, 0.11 Å from its centre. Empty or shared site: Al (2.4 Å from the guest). An atom of Ni (2.6 Å from the guest) stands on a site of Al."}, "C": {"energy, eV": 0.62, "form": "The guest is on a site of Ni, 0.14 Å from its centre. Empty or shared site: Al (2.3 Å from the guest). An atom of Ni (2.7 Å from the guest) stands on a site of Al."}, "D": {"energy, eV": 0.71, "form": "The guest is on a site of Al, 0.01 Å from its centre. Empty site: Al (4.0 Å from the guest)."}, "E": {"energy, eV": 0.85, "form": "The guest is on a site of Al, 0.06 Å from its centre. Empty site: Al (2.9 Å from the guest)."}}, "hops": [{"from": "A", "to": "B", "in which": "the guest moves 2.23 Å", "top, eV": 1.07}, {"from": "B", "to": "C", "in which": "an atom of Al moves 2.89 Å", "top, eV": 2.37}, {"from": "C", "to": "B", "in which": "an atom of Al moves 2.89 Å", "top, eV": 2.37}, {"from": "B", "to": "A", "in which": "the guest moves 2.23 Å", "top, eV": 1.07}, {"from": "A", "to": "D", "in which": "an atom of Ni moves 2.26 Å", "top, eV": 0.99}, {"from": "D", "to": "E", "in which": "an atom of Al moves 2.82 Å", "top, eV": 2.34}, {"from": "E", "to": "D", "in which": "an atom of Al moves 2.82 Å", "top, eV": 2.34}, {"from": "D", "to": "A", "in which": "an atom of Ni moves 2.26 Å", "top, eV": 0.99}]}, "notes_on_the_results": {"doubts": ["A host atom's hop limits the path, and atoms can take wrong sites well under its top. Cycles with two host atoms on wrong sites weren't tried, so the barrier is an upper bound."]}, "run_times": ["r²SCAN relaxation of the perfect supercell, in our DFT code (108 atoms): 32 s on 16 vCPUs (AMD EPYC).", "r²SCAN single points at the full cutoff, on the fine mesh with a search for lower electronic states, and on the coarse mesh, in our DFT code, 8 runs (107 to 108 atoms): 1,017 to 4,183 s each on 16 vCPUs (AMD EPYC, Intel Xeon, Intel Xeon 6975P-C).", "single points in PBEsol, RPBE, optB86b-vdW, in our DFT code, 4 runs (107 to 108 atoms): 93 to 793 s each on 8 vCPUs (AMD EPYC, Intel Xeon).", "relaxations of a reference crystal or molecule in each functional, in our DFT code, 8 runs (1 to 2 atoms): 6 to 23 s each on 8 vCPUs (AMD EPYC, Intel Xeon).", "a search for forms and paths with the learned potential PET-OMat-S 1.0, which only proposes structures (107 atoms): 504 s on 8 vCPUs (Intel Xeon).", "a stretch of the search for the lowest path, which is many r²SCAN relaxations and elastic bands, in our DFT code, 2 runs (107 atoms): 1,004 to 2,801 s each on 16 vCPUs (AMD EPYC, Intel Xeon).", "a search for single sites' forms with the learned potential PET-OMat-S 1.0, which only proposes structures, 2 runs (107 to 108 atoms): 59 to 195 s each on 4 vCPUs (AMD EPYC).", "r²SCAN relaxations of one site, in our DFT code, 2 runs (107 to 108 atoms): 53 to 54 s each on 8 vCPUs (AMD EPYC)."]}